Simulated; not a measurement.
{"formula": "Ba2Cu2IrO6", "space_group": "R-3m", "property": "phonon spectrum", "method": {"name": "harmonic phonons by finite displacements in r²SCAN", "program": "Our DFT code for the forces and phonopy 4.13 for the interpolation, with our own scripts for the force constants and sums", "known_error": "In our tests of r²SCAN, 11 of 136 crystals with a measured structure had an imaginary mode, and in 7 crystals whose lowest mode was at 20i to 73i cm⁻¹, VASP's lay within 9 cm⁻¹ of it."}, "notes": ["The force constants are from frozen waves at 6 distinct wavevectors, on a superlattice that is at least 11 Å across.", "Its magnetic state has less symmetry than its space group, as has any distortion that comes with it, which can split modes, and where it makes two kinds of one named point, the softer is listed.", "The electrons are smeared by 0.15 eV, which weakens any anomaly that comes from the Fermi surface.", "The zone's boundary is listed only where a wave doubles the cell.", "The k-points can move a metal's low modes far: in our tests a denser mesh raised one by half in one metal, and made a large imaginary one real in another.", "The spectrum is that of this magnetic state, and weak moments that the real metal lacks could hide an instability.", "The dispersion's lines are in the reciprocal axes of the conventional cell, and run from Γ up to the wave that doubles the primitive cell. A point with * is interpolated, which is least sure for the lowest branches, and can make a real mode imaginary. The moments make some equivalent directions unlike. Each line is only one of those, and its indices don't say which.", "A negative frequency is an imaginary one.", "Wavevectors q are in the reciprocal axes of the conventional cell.", "The values leave out spin–orbit coupling.", "The remaining notes are on the crystal's structure and ground state.", "r²SCAN binds monovalent Cu in oxides too weakly against divalent Cu and the metal, by about 0.1 eV for each Cu atom in our test against measurement. So it makes Cu₂O unstable against CuO and Cu, though the real one is stable.", "Without a U, r²SCAN can turn an insulating oxide or halide with moments into a metal.", "The magnetic orders were compared without spin–orbit coupling, which is strong on Ir, and can change which is lowest.", "r²SCAN can give a metal moments that are too large, or that the real one lacks, and can choose the wrong order."], "caution": "Some of these results are doubtful; see the notes after them.", "values": {"has_imaginary_modes": true, "most_imaginary_frequency_cm-1": -90, "most_imaginary_at": "Γ", "highest_frequency_cm-1": 686, "optical_frequencies_at_gamma_cm-1": [-90, 83, 83, 94, 95, 98, 99, 101, 138, 143, 155, 170, 183, 189, 209, 215, 290, 294, 295, 311, 349, 351, 395, 415, 618, 619, 633, 641, 659, 679], "frequencies_at_zone_boundary_cm-1": {"q = (0, 0, 3/2)": [-79, 28, 31, 57, 58, 90, 94, 95, 96, 123, 124, 126, 143, 163, 167, 183, 189, 212, 223, 294, 297, 304, 318, 339, 340, 381, 457, 603, 605, 641, 649, 672, 676], "q = (1/2, 0, 1/2)": [6, 41, 44, 62, 66, 70, 89, 93, 112, 121, 136, 138, 150, 163, 185, 189, 207, 223, 232, 281, 304, 315, 316, 337, 371, 400, 405, 606, 635, 644, 651, 665, 683], "q = (0, 1/2, 1)": [20, 38, 56, 59, 76, 81, 93, 98, 102, 106, 123, 149, 154, 170, 185, 191, 209, 226, 238, 288, 288, 306, 322, 348, 359, 391, 433, 620, 629, 636, 659, 659, 681]}, "dispersion_cm-1": {"(ζ, 0, 0)": {"ζ = 0": [-90, 0, 0, 0, 83, 83, 94, 95, 98, 99, 101, 138, 143, 155, 170, 183, 189, 209, 215, 290, 294, 295, 311, 349, 351, 395, 415, 618, 619, 633, 641, 659, 679], "ζ = 3/4*": [-55, 37, 54, 58, 70, 84, 87, 95, 108, 111, 121, 135, 154, 155, 179, 192, 196, 221, 225, 289, 303, 307, 313, 338, 358, 382, 440, 604, 623, 643, 647, 667, 680], "ζ = 3/2": [20, 38, 56, 59, 76, 81, 93, 98, 102, 106, 123, 149, 154, 170, 185, 191, 209, 226, 238, 288, 288, 306, 322, 348, 359, 391, 433, 620, 629, 636, 659, 659, 681]}, "(ζ, ζ, 0)": {"ζ = 0": [-90, 0, 0, 0, 83, 83, 94, 95, 98, 99, 101, 138, 143, 155, 170, 183, 189, 209, 215, 290, 294, 295, 311, 349, 351, 395, 415, 618, 619, 633, 641, 659, 679], "ζ = 1/3*": [42, 49, 58, 60, 71, 86, 89, 96, 102, 118, 143, 149, 152, 159, 175, 181, 206, 234, 240, 288, 298, 309, 309, 347, 369, 394, 417, 621, 624, 644, 654, 665, 680], "ζ = 1/2": [20, 38, 56, 59, 76, 81, 93, 98, 102, 106, 123, 149, 154, 170, 185, 191, 209, 226, 238, 288, 288, 306, 322, 348, 359, 391, 433, 620, 629, 636, 659, 659, 681]}, "(0, 0, ζ)": {"ζ = 0": [-90, 0, 0, 0, 83, 83, 94, 95, 98, 99, 101, 138, 143, 155, 170, 183, 189, 209, 215, 290, 294, 295, 311, 349, 351, 395, 415, 618, 619, 633, 641, 659, 679], "ζ = 3/4*": [-85, 19, 21, 67, 67, 67, 92, 95, 96, 114, 117, 123, 151, 160, 168, 183, 189, 211, 219, 292, 294, 301, 313, 345, 346, 383, 441, 609, 611, 638, 646, 664, 678], "ζ = 3/2": [-79, 28, 31, 57, 58, 90, 94, 95, 96, 123, 124, 126, 143, 163, 167, 183, 189, 212, 223, 294, 297, 304, 318, 339, 340, 381, 457, 603, 605, 641, 649, 672, 676]}}, "density_of_states": {"bin_width_cm-1": 40, "percent_of_modes": [3, 11, 15, 11, 9, 7, 0, 12, 5, 5, 3, 0, 0, 0, 0, 7, 10, 2], "percent_imaginary": 1.7}, "mean_frequency_cm-1": null, "zero_point_energy_meV_per_atom": null, "vibrational_entropy_J_per_K_mol_atoms": null, "isochoric_heat_capacity_J_per_K_mol_atoms": null}, "structure": {"cell": {"a": 5.878, "c": 15.642}, "sites": [["Ba", "6c", 0, 0, 0.2236], ["Cu", "6c", 0, 0, 0.4146], ["Ir", "3a", 0, 0, 0], ["O", "18h", 0.1507, 0.8493, 0.0788]], "relaxed_in": "r²SCAN", "starting_structure": "a calculated one from the Alexandria database"}, "ground_state": {"method": "r²SCAN", "program": "our DFT code", "energy_above_hull_meV_per_atom": 68, "magnetic_order": "antiferromagnetic"}, "notes_on_the_results": {"notes": ["The imaginary modes weren't calculated again with more k-points, although too few can make one where the bands are steep.", "There are imaginary modes at 2 of the 6 wavevectors that were calculated. The lowest calculated mode is 90i cm⁻¹ at Γ. It has 100% of its kinetic energy on O, and moves the atoms mostly perpendicular to c. O moves furthest. So in r²SCAN the crystal would distort at 0 K, but that functional can invent such a mode in a magnetic metal. In our test it gave a stable ferromagnet (hcp Co) a mode of about 250i cm⁻¹ in two codes, where PBEsol has a real one at 266 cm⁻¹.", "The sums over the modes don't count as values, since they need every mode to be real. With every imaginary mode, which is 1.7% of all, taken as a real one of the same size, the sums over the zone give a mean frequency of 271 cm⁻¹, a zero-point energy of 50.4 meV per atom, and at 298 K an entropy of 28.8 and a heat capacity of 20.8 J/(K·mol of atoms). The lowest gap in the spectrum runs from 242 to 277 cm⁻¹.", "It's calculated as a metal, without LO–TO splitting, so if the real crystal has a gap, the top of each band of modes may be too low.", "The forces are those of its calculated antiferromagnetic order at 0 K.", "The remaining notes are on the crystal's structure and ground state.", "A non-collinear magnetic order, of which none was calculated, is likely to be lower.", "In its magnetic order, a distortion shifts atoms by up to 0.01 Å, which is averaged out in the structure that is given."]}, "run_times": {"this_property": ["Our DFT code, r²SCAN single point, 92 runs (spin-polarised): from 30 s (22 atoms, 192 k-points) to 3.1 min (44 atoms, 96 k-points) on 16 vCPUs (AMD EPYC), summing to 2.1 h.", "phonopy, phonon spectrum and thermal properties from given force constants (11 atoms): 2 s on 4 vCPUs (AMD EPYC).", "phonopy, phonon density of states from given force constants (11 atoms): 2 s on 4 vCPUs (AMD EPYC).", "phonopy, phonon dispersion from given force constants (11 atoms): 2 s on 4 vCPUs (AMD EPYC).", "Together these used 34 vCPU-hours."]}}